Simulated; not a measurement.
{"property": "adsorption energy beyond DFT", "adsorbate": "O", "adsorbate_name": "oxygen atom", "adsorbate_formula": "O", "surface": "a free sheet of graphene", "series": ["Adsorption of single atoms on a free sheet of graphene, changing the element", "Adsorption of OHx on a free sheet of graphene, changing the number of H", "Adsorption of O on layered materials, changing the material"], "definition": "The energy of the slab with one adsorbate, less those of the relaxed clean slab and the free adsorbate, so that a negative one means binding. It has no zero-point, thermal or spin–orbit term.", "slab": "The sheet has the bulk crystal's lattice, and one atom is held so that it can't drift. Its cell has 50 C, and one adsorbate on one side, which is 0.77 per nm².", "structures": "A value beyond DFT is from single points on r²SCAN+rVV10's lattice and structures, and not at its own minimum. The structure with the adsorbate is the lowest found in which it stays whole, from poses that learned potentials proposed. It is bonded to 2 C of the surface.", "methods": {"RPA": "Exact exchange and the RPA's correlation on PBEsol's orbitals, with PAW, cutoffs of 570 eV for the orbitals and 200 eV for the response, and the DFT code's own corrections for that cutoff and for the mesh. It takes the whole slab, without spin, in a cell 14 Å high, with a shifted 2×2 mesh, and the free adsorbate in a box, spin-polarised, with 2 unpaired electrons. The slab has Fermi–Dirac smearing of 0.1 eV.", "the functionals": "Plane-wave PAW DFT, with a dipole correction and Gaussian smearing of 0.2 eV, extrapolated to none. r²SCAN+rVV10 relaxed the slabs at a cutoff of 570 eV with a shifted 3×3 mesh. rev-vdW-DF2 and RPBE-D3 are self-consistent single points on those structures, at 510 eV. D3 is the dftd3 library's, with zero damping for RPBE. The free adsorbate is in a box, at Γ with 0.01 eV of smearing. The DFT code's cutoffs are the middle of a smooth edge, and its single points have its search for lower electronic states. The slab's runs have no spin, and that with the adsorbate was tested for a magnetic state."}, "known_errors": {"beyond DFT": "This sort of face and adsorbate is unchecked against measurements. Against 7 measured energies of small molecules on graphite, RPA erred by 0.07 eV (24%) on average, nearly all by binding too weakly, which met our marks; r²SCAN+rVV10 erred by 0.01 eV (4%) in the same cases. In tests of convergence alone, a finer mesh or a higher response cutoff moved the RPA by 0.01 eV (1%) on average.", "the functionals": "Against 9 measured energies of hydrocarbons, N₂ and CO on graphite or graphene, r²SCAN+rVV10 passed our check. It missed them by 0.01 eV on average (3% of their mean), and changes between like cases by 0.02 eV (7%). The other methods' errors in the energies were 6% in rev-vdW-DF2 and 6% in RPBE-D3. None of those adsorbates was a radical or a reactive fragment, so this case counts as unchecked. In 76 adsorptions of molecules on silicon and, less often, its oxide and nitride, mostly weak ones, the mean differences from our values corrected to CCSD(T) were 8% (0.05 eV) for r²SCAN+rVV10, 10% for rev-vdW-DF2, 12% for ωB97M-V, 15% for RPBE-D3 and 17% for HSE06-D3. In 70 random cases, two searches that were at least as thorough as this one differed by over 0.05 eV in five (by up to 1.2 eV, or about 50%), and in a sixth only one of them found a minimum with the molecule whole. So a lower structure is missed in a few per cent or more. In 25 cases, 1.3 to 2 times the area moved the energy by 0.02 eV on average (1%), and 0.19 at most. In 27 cases on nine crystalline faces, a slab half as thick again moved it by 0.01 eV on average (1%) and 0.08 at most, but on rutile TiO₂(110) the thickness moved it by up to 0.3 eV (12%)."}, "doubts": ["Some of these results are doubtful; see the notes after them."], "adsorption_energy_eV": {"RPA": -1.27, "r²SCAN+rVV10": -1.77, "rev-vdW-DF2": -2.14, "RPBE-D3": -1.78}, "agreement": "All the methods agree on the sign.", "structure": {"about": "In Å, from the slab's nearest atom, with z along the outward normal.", "cell_ang": [[12.274, 0.0, 0.0], [-6.137, 10.629, 0.0], [0.0, 0.0, 17.0]], "adsorbate": ["O 0.67 -0.38 1.22"], "nearest_atoms_of_the_slab": ["C 0.00 0.00 0.00", "C 1.31 -0.76 -0.02", "C 2.53 -0.01 -0.30", "C -1.23 -0.75 -0.26", "C 1.27 -2.19 -0.29", "C 0.03 1.43 -0.28", "C 2.50 1.39 -0.33", "C 1.26 2.11 -0.33", "C 0.05 -2.86 -0.32", "C -1.20 -2.14 -0.31", "C 3.73 -0.73 -0.44", "C 2.49 -2.87 -0.44", "C -2.42 -0.03 -0.38", "C -1.19 2.11 -0.41"]}, "notes_on_the_results": {"doubts": ["The RPA's value includes a correction of -0.17 eV for its mesh, which may be too coarse."]}, "run_times": ["the RPA on PBEsol's orbitals, in the DFT code, 2 runs (50 to 51 atoms): 67 to 75 s each on one H200.", "the RPA on PBEsol's orbitals, in the DFT code (1 atoms): 11 s on one H100."]}